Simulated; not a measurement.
{"material": "amorphous Si₉₃La₇ oxide", "family": "silicate glasses and oxynitrides", "design": {"base": "Si", "second": "La", "second_percent": 7, "third": null, "third_percent": 0, "fourth": null, "fourth_percent": 0, "nitrogen": 0}, "nominal_atomic_percent": {"La": 2.36, "O": 66.27, "Si": 31.37}, "method": "One cell of this glass, which learned potentials quenched from the melt and DFT then relaxed. One cell's values scatter about the glass's. Springs kept the hot anions from pairing. So fast a quench leaves more disorder than a real glass has, and the composition may really crystallise or unmix. VASP then calculated the cells in r²SCAN+rVV10 at one k-point, without spin. A learned potential proposes how the ions follow a strain or a field, and directions in which it slides are pinned. That can leave one cell's modulus a fifth too high. The moduli are Voigt's averages, an upper bound. Neighbours are counted within 1.32 times the cation's usual distance to its three nearest anions, and their means are over the cations. The mean bond length averages each kind of bond's median. The formation energy is from the elements' crystals and molecules, with no correction. The electrons' responses are plain r²SCAN's. The spectrum is of independent electrons on a finer mesh, with the empty bands raised by HSE06's shift. Tauc's line is fitted where α is 30,000 to 200,000 per cm, and no gap is given where it ends well below the cells' lowest transitions. The index is at 633 nm, from ε∞ in a finite field, with that spectrum's dispersion.", "check_against_measurements": {"summary": "Against measurements on dense films and bulk glasses of oxides and oxynitrides, this method's mean error, and its root-mean-square error in a change, were: density 1% low and 5% (45 cases); Young's modulus 18% low and 21% (29 cases); index 1% high and 3% (34 cases); dielectric constant κ 3% low and 37% (76 cases); Tauc gap 13% low and 23% (31 cases, and 1 with no value). Over amorphous materials of all sorts, they were 1% high and 2% for 50 bond lengths, and 1% high and 13% for 53 coordination numbers. No formation energy or thermal conductivity was compared.", "properties": {"density": {"bar": "met", "least_change_taken_as_resolved": "12%"}, "Young's modulus": {"bar": "missed, with an error in a change of 21% (23% among films), against a bar of 11% and 64% for predicting no change", "least_change_taken_as_resolved": "26%"}, "refractive index": {"bar": "missed, with an error in a change of 4.1% among films, against a bar of 3.5% and 19% for predicting no change", "least_change_taken_as_resolved": "7%"}, "dielectric constant κ": {"bar": "missed, with an error in a change of 37% (45% among films), against a bar of 15% and 90% for predicting no change", "least_change_taken_as_resolved": "57%"}, "Tauc gap": {"bar": "missed, with an error in a change of 23%, against a bar of 9% and 39% for predicting no change", "least_change_taken_as_resolved": "26%"}, "mean bond length": {"bar": "missed, with an error in a change of 2.7% among films, against a bar of 2% and 22% for predicting no change", "least_change_taken_as_resolved": "4%"}, "mean coordination number": {"bar": "missed, with an error in a change of 13% (15% among films), against a bar of 10% and 69% for predicting no change", "least_change_taken_as_resolved": "17%"}}}, "atoms_in_the_cell": {"La": 2, "O": 67, "Si": 32}, "density_g_per_cm3": 2.517, "youngs_modulus_gpa": 69.982, "mean_coordination": 4.088, "mean_bond_length_angstrom": 1.679, "formation_energy_ev_per_atom": -3.014, "bulk_modulus_gpa": 41.081, "shear_modulus_gpa": 28.773, "failures": [], "structure_from_the_learned_potential": {"cubic_cell_side_angstrom": 11.4, "positions_angstrom": {"La": [[7.308, 5.113, 5.801], [1.343, 8.391, 11.266]], "O": [[0.039, 6.54, 8.691], [11.018, 6.928, 11.249], [6.61, 8.387, 1.876], [8.875, 2.828, 8.29], [6.242, 0.736, 5.049], [5.012, 0.099, 9.519], [4.555, 3.434, 1.866], [4.699, 6.097, 5.977], [4.082, 8.048, 7.446], [6.428, 3.106, 3.813], [8.23, 1.331, 3.264], [6.859, 5.645, 9.751], [9.451, 0.688, 1.032], [10.764, 4.599, 4.997], [8.441, 8.859, 3.773], [10.656, 0.377, 3.43], [2.443, 1.025, 9.289], [8.82, 5.195, 7.293], [2.101, 7.487, 1.786], [7.182, 0.844, 11.01], [1.679, 1.387, 4.016], [10.399, 2.72, 2.384], [2.371, 7.002, 9.843], [8.963, 7.221, 9.725], [9.299, 0.515, 7.195], [8.19, 2.434, 5.672], [3.496, 7.452, 4.032], [6.983, 9.971, 6.469], [6.226, 7.357, 4.286], [5.059, 5.25, 3.603], [5.86, 3.58, 6.496], [10.858, 5.264, 2.448], [1.521, 4.443, 9.526], [1.458, 9.125, 3.746], [11.117, 3.834, 7.46], [10.768, 8.806, 5.306], [1.101, 10.711, 10.883], [2.648, 2.974, 11.399], [6.839, 1.365, 7.643], [0.346, 3.963, 0.444], [8.477, 7.851, 6.15], [9.658, 6.671, 4.213], [1.484, 3.678, 2.874], [4.682, 5.642, 8.522], [0.427, 1.972, 10.235], [8.157, 9.923, 0.368], [4.425, 10.168, 5.821], [6.599, 8.062, 10.739], [7.015, 7.924, 8.203], [1.673, 3.56, 5.556], [5.731, 3.25, 9.034], [9.189, 9.565, 8.02], [4.798, 4.428, 10.981], [3.197, 10.442, 8.018], [4.273, 1.563, 7.51], [5.57, 10.351, 0.373], [6.087, 9.929, 3.904], [3.774, 2.984, 4.235], [9.316, 11.394, 9.88], [0.985, 6.604, 4.129], [0.063, 11.244, 8.545], [2.35, 5.958, 7.445], [4.82, 1.631, 0.173], [1.977, 8.944, 6.255], [10.996, 2.034, 5.495], [9.925, 4.787, 9.714], [0.619, 11.003, 5.523]], "Si": [[5.512, 4.755, 9.576], [8.328, 1.781, 7.211], [7.371, 7.18, 9.624], [2.009, 7.633, 3.335], [10.999, 5.8, 3.945], [7.915, 8.894, 7.27], [5.927, 10.569, 5.378], [9.707, 4.217, 8.22], [2.174, 2.922, 4.142], [8.549, 0.022, 11.278], [4.764, 6.594, 4.43], [0.266, 0.857, 4.606], [0.857, 9.453, 5.21], [6.868, 8.622, 3.432], [10.343, 6.375, 9.933], [5.627, 0.391, 10.975], [9.869, 11.008, 8.418], [0.098, 3.857, 2.001], [7.256, 1.84, 4.441], [1.242, 3.323, 10.661], [5.627, 2.465, 7.616], [9.675, 1.284, 2.503], [3.889, 6.442, 7.387], [3.42, 9.387, 6.852], [3.742, 0.45, 8.576], [0.983, 0.47, 9.808], [4.201, 3.115, 0.338], [0.101, 3.518, 5.943], [1.576, 5.976, 8.916], [6.715, 9.189, 0.473], [9.402, 8.12, 4.851], [4.947, 3.656, 3.372]]}}, "structure_relaxed_by_dft": {"cubic_cell_side_angstrom": 11.404, "positions_angstrom": {"La": [[7.331, 5.099, 5.754], [1.354, 8.409, 11.281]], "O": [[0.021, 6.537, 8.66], [11.029, 6.936, 11.225], [6.637, 8.401, 1.876], [8.865, 2.825, 8.297], [6.243, 0.735, 5.05], [5.021, 0.124, 9.529], [4.538, 3.461, 1.875], [4.712, 6.115, 5.995], [4.079, 8.05, 7.474], [6.428, 3.086, 3.799], [8.245, 1.325, 3.266], [6.856, 5.658, 9.743], [9.466, 0.684, 1.034], [10.769, 4.585, 5.008], [8.455, 8.859, 3.789], [10.661, 0.344, 3.436], [2.445, 1.019, 9.303], [8.811, 5.185, 7.282], [2.105, 7.482, 1.795], [7.2, 0.855, 11.006], [1.676, 1.382, 4.017], [10.43, 2.699, 2.41], [2.352, 7.022, 9.815], [8.959, 7.226, 9.707], [9.296, 0.518, 7.184], [8.192, 2.436, 5.668], [3.496, 7.437, 4.039], [6.989, 9.98, 6.464], [6.234, 7.366, 4.288], [5.09, 5.243, 3.641], [5.864, 3.592, 6.476], [10.841, 5.247, 2.464], [1.506, 4.456, 9.522], [1.456, 9.112, 3.77], [11.109, 3.816, 7.472], [10.771, 8.795, 5.334], [1.06, 10.73, 10.884], [2.65, 2.976, 11.386], [6.829, 1.371, 7.633], [0.349, 3.953, 0.453], [8.469, 7.843, 6.166], [9.657, 6.662, 4.233], [1.491, 3.689, 2.889], [4.66, 5.641, 8.538], [0.422, 1.988, 10.215], [8.175, 9.931, 0.341], [4.427, 10.148, 5.81], [6.595, 8.066, 10.751], [6.999, 7.967, 8.224], [1.674, 3.546, 5.575], [5.741, 3.263, 9.023], [9.196, 9.575, 8.017], [4.804, 4.432, 10.986], [3.224, 10.461, 8.015], [4.265, 1.583, 7.512], [5.589, 10.372, 0.379], [6.1, 9.941, 3.896], [3.777, 2.984, 4.244], [9.339, 0.008, 9.873], [0.986, 6.588, 4.137], [0.069, 11.268, 8.522], [2.343, 5.951, 7.43], [4.834, 1.647, 0.193], [1.976, 8.939, 6.286], [10.996, 2.022, 5.493], [9.917, 4.797, 9.712], [0.623, 10.996, 5.538]], "Si": [[5.512, 4.761, 9.579], [8.322, 1.784, 7.209], [7.364, 7.195, 9.624], [2.008, 7.624, 3.348], [10.999, 5.789, 3.96], [7.913, 8.905, 7.274], [5.925, 10.571, 5.375], [9.697, 4.214, 8.221], [2.175, 2.916, 4.155], [8.57, 0.033, 11.27], [4.775, 6.6, 4.445], [0.266, 0.84, 4.61], [0.856, 9.442, 5.237], [6.882, 8.63, 3.435], [10.341, 6.385, 9.913], [5.642, 0.411, 10.985], [9.878, 11.02, 8.405], [0.104, 3.85, 2.012], [7.262, 1.831, 4.437], [1.238, 3.333, 10.659], [5.624, 2.482, 7.603], [9.693, 1.268, 2.511], [3.885, 6.445, 7.396], [3.427, 9.387, 6.863], [3.75, 0.466, 8.582], [0.972, 0.482, 9.798], [4.197, 3.127, 0.345], [0.099, 3.501, 5.956], [1.56, 5.983, 8.897], [6.73, 9.202, 0.471], [9.405, 8.113, 4.873], [4.949, 3.654, 3.381]]}}, "run_times": ["melt and quench on the learned potential PET-MAD-S 1.6, 6 runs (98 to 101 atoms): 2,945 to 5,083 s each on 4 vCPUs (AMD EPYC, Intel Xeon).", "r²SCAN+rVV10 relaxation in VASP, 6 runs (98 to 101 atoms): 247 to 1,398 s each on 16 vCPUs (AMD EPYC, Intel Xeon).", "r²SCAN response to a field in VASP, 4 runs (98 to 101 atoms): 908 to 2,475 s each on 16 vCPUs (AMD EPYC, Intel Xeon).", "r²SCAN+rVV10 force constants in VASP, 4 runs (98 to 101 atoms): 487 to 1,008 s each on 16 vCPUs (AMD EPYC, Intel Xeon).", "r²SCAN+rVV10 elastic constants in VASP, 6 runs (98 to 101 atoms): 761 to 1,319 s each on 16 vCPUs (AMD EPYC, Intel Xeon).", "HSE06 levels in VASP, 4 runs (98 to 101 atoms): 157 to 538 s each on 16 vCPUs (AMD EPYC, Intel Xeon).", "r²SCAN optical spectrum in VASP, 4 runs (98 to 101 atoms): 435 to 1,452 s each on 16 vCPUs (AMD EPYC, Intel Xeon)."]}